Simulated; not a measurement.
{"formula": "CoPd2", "space_group": "Immm", "property": "Raman spectrum", "method": {"name": "harmonic modes at Γ, from force constants by displacements in r²SCAN", "program": "The DFT code, with our own scripts for the modes and their symmetries", "known_error": "In our tests on 8 metals, half of 23 measured Raman lines were met within 2.1%, but three were 13 to 15% off."}, "notes": ["The lines' areas aren't calculated.", "Scattering by magnons is left out.", "The k-points can move a metal's low modes far: in our tests a denser mesh raised one by half in one metal, and made a large imaginary one real in another.", "The remaining notes are on the crystal's structure and ground state.", "r²SCAN puts the magnetic metals Cr, Fe and Co too low in energy beside many of their compounds, so one that has been made can seem unstable, most of all where that element is among its competing phases.", "r²SCAN can give a metal moments that are too large, or that the real one lacks, and can choose the wrong order."], "caution": "Some of these results are doubtful; see the notes after them.", "structure": {"cell": {"a": 2.7, "b": 3.754, "c": 8.209}, "sites": [["Co", "2a", 0, 0, 0], ["Pd", "4i", 0, 0, 0.3388]], "relaxed_in": "r²SCAN", "starting_structure": "a calculated one, made by putting other elements into a structure from the Materials Project or the Crystallography Open Database and relaxing it with the learned potential PET-OMat"}, "values": {"lines_allowed_by_symmetry": 3, "strongest_line_cm-1": null, "strongest_line_percent_of_area": null, "strongest_line_efficiency_1e-9_per_cm_per_sr": null, "total_efficiency_1e-9_per_cm_per_sr": null, "lines": [{"frequency_cm-1": 125, "symmetry": "B2g", "kinetic_energy_and_motion": "Pd 100%"}, {"frequency_cm-1": 182, "symmetry": "B3g", "kinetic_energy_and_motion": "Pd 100%"}, {"frequency_cm-1": 219, "symmetry": "Ag", "kinetic_energy_and_motion": "Pd 100%"}], "optical_modes_by_where_symmetry_allows_them": {"Raman": "Ag + B2g + B3g", "infrared": "B1u + B2u + B3u"}}, "ground_state": {"method": "r²SCAN", "program": "dft", "energy_above_hull_meV_per_atom": 32, "magnetic_order": "ferromagnetic"}, "notes_on_the_results": {"notes": ["In r²SCAN the crystal has no gap, so any laser would be in resonance.", "A separate calculation of its harmonic spectrum, by frozen waves, found no imaginary mode at its own wavevectors.", "The remaining notes are on the crystal's structure and ground state.", "The crystal lies 32 meV per atom above another structure of this formula, one from Alexandria in space group I4/mmm."]}, "run_times": {"this_property": ["r²SCAN finite-difference Γ-point phonons with their ground state (3 atoms, 4,608 k-points, spin-polarised): 5.0 min on 16 vCPUs (Intel Xeon)."]}}